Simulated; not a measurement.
{"material": "Pnnm CuSe₂(101) on Pm-3m ZrIr₃(100)", "family": "joints between two conductors", "design": {"substrate": "ZrIr3", "film": "CuSe2", "fit": 1}, "method": "One abrupt interface between two stoichiometric slabs in vacuum, at 0 K, with the film strained to the substrate. Indices are on the axes of each space group's standard setting. Each crystal was relaxed beforehand in r²SCAN+rVV10 in VASP. The learned potential PET-MAD ranked its faces and endings, and with D3 chose the arrangement, and but for magnetic metals and some other magnets set the film's thinning and inner displacements and each slab's far face, which DFT holds as they are. r²SCAN+rVV10 in our DFT code (PAW, 480 eV, dipole correction) relaxed up to 6 Å on each side of the interface, and the same atoms of each slab alone, for up to three pairs of endings. The values are those of the pair with the highest work of separation less the cost of its two cuts, which is the potential's less what the bare slabs gain in DFT.", "check_against_measurements": {"summary": "The works were compared with published values for 30 pairs. The 6 pairs of solid elements, whose values rest on estimated surface energies, were 0.27 J/m² off (root mean square), but the 24 of a metal on a carbide, nitride or boride, mostly measured as liquid drops and then raised by 28% (the median by which the solid metals' calculated surface energies exceed their liquids' measured surface tensions), were 1.3 J/m² too high on average, and their differences hardly beat predicting none (1.15 against 1.26 J/m²). The work functions of 41 faces, nearly all of elements, were 0.31 eV off, and 0.11 eV too low on average. Works between other compounds, and the distance, are unchecked. About a fifth of the library was added after this comparison: most of its magnets, ordered alloys and semimetals, every crystal of over 24 atoms, and those with Pr, Nd or a noble gas.", "properties": {"work of separation": {"bar": "missed, with an error in a change of 1.18 J/m², against a bar of 0.45 and 1.44 for predicting no change", "least_change_taken_as_resolved": "1.45 J/m²"}, "contact potential": {"bar": "missed, with an error in a change of 0.41 eV, against a bar of 0.30 and 0.82 for predicting no change", "least_change_taken_as_resolved": "0.45 eV"}}}, "warnings": ["Nothing tests how far the two crystals would react in time, or whether this interface could be grown. Other faces, endings or oxygen contents can give very different values."], "caution": "Some of these results are doubtful; see the notes after them.", "substrate": {"formula": "ZrIr3", "space_group": "Pm-3m", "lattice_lengths_A": [3.943, 3.943, 3.943], "face": "(100)", "cells_in_the_ending": 1, "outer_planes_before_relaxing": "ZrIr, Ir₂ at 2.0 Å", "on_the_relaxed_bare_face": "each element's outermost atom lies at a depth of 0.0 Å for Zr and 0.1 Å for Ir", "bare_work_function_eV": 4.74}, "film": {"formula": "CuSe2", "space_group": "Pnnm", "lattice_lengths_A": [5.006, 6.195, 3.737], "face": "(101)", "cells_in_the_ending": 1, "outer_planes_before_relaxing": "Se₂, Cu₂ at 0.6 Å, Se₂ at 1.1 Å, Se₂ at 3.0 Å", "on_the_relaxed_bare_face": "each element's outermost atom lies at a depth of 0.0 Å for Se and 0.7 Å for Cu", "note": "The lattice lengths are the unstrained crystal's, and the bare levels the strained film's.", "bare_work_function_eV": 5.25}, "fit": "2 cells of CuSe₂(101) on 5 of ZrIr₃(100), with [11-1] along [012], in 77.7 Å² and 108 atoms; the film is strained by +0.6% and −0.2% in the plane and −0.1% along its normal", "values": {"work_of_separation_J_per_m2": 3.5, "shortest_distance_across_A": 2.5, "contact_potential_eV": 0.52}, "standard_errors": {}, "definitions": {"work_of_separation_J_per_m2": "The energy to part the interface into two relaxed slabs, with the film still strained.", "shortest_distance_across_A": "The shortest distance between an atom of the substrate and one of the film.", "contact_potential_eV": "The film's work function less the substrate's, on the bare faces that join."}, "search": ["the learned potential PET-MAD, with D3's dispersion, relaxed 32 placings of 2 pairs of endings, and has a work of separation of 3.50 J/m² for this one", "ZrIr₃ ends, before relaxing and in one cell of its face, in ZrIr, Ir₂ at 2.0 Å", "CuSe₂ ends, before relaxing and in one cell of its face, in Se₂, Cu₂ at 0.6 Å, Se₂ at 1.1 Å, Se₂ at 3.0 Å"], "other_endings": ["in the same DFT with ZrIr₃ ending in Ir₂, ZrIr at 2.0 Å, which ranks 0.61 J/m² behind: contact potential +0.12 eV and work of separation 2.88 J/m², with a bare work function of 5.13 eV for ZrIr₃ and Se–Ir nearest across (its joined cell's furthest atom, of Se, moved 1.29 Å; less sure, for a rearranged joined cell and the start of a reaction or of mixing)"], "bonding": "shortest distance across 2.50 Å (Se–Ir, the film's atom first); contacts within 1.17 times their covalent radii and 0.7 Å of both atoms' shortest: Se–Ir 15.4 per nm² at 2.50–2.70 Å, Se–Zr 16.7 per nm² at 2.61–3.14 Å, Cu–Zr 1.3 per nm² at 3.39 Å", "structure": {"cell_A": [[3.943, 7.885, 0.0], [-7.885, 3.943, 0.0], [0.0, 0.0, 35.84]], "symbols": "Ir Ir Zr Ir Ir Ir Zr Ir Ir Ir Zr Ir Ir Ir Zr Ir Ir Ir Zr Ir Ir Ir Zr Ir Ir Ir Zr Ir Ir Ir Zr Ir Ir Ir Zr Ir Ir Ir Zr Ir Ir Ir Zr Ir Ir Ir Zr Ir Ir Ir Zr Ir Ir Ir Zr Ir Ir Ir Zr Ir Se Se Cu Cu Se Se Se Se Cu Cu Se Se Se Se Cu Cu Se Se Se Se Cu Cu Se Se Se Se Cu Cu Se Se Se Se Cu Cu Se Se Se Se Cu Cu Se Se Se Se Cu Cu Se Se", "substrate_atoms": 60, "positions_from_the_learned_potential_A": [[-3.94, 5.92, 6.82], [-1.97, 3.94, 6.82], [-3.94, 3.94, 8.7], [-1.97, 5.91, 8.66], [-3.94, 5.91, 10.66], [-1.97, 3.94, 10.66], [-3.95, 3.93, 12.61], [-1.97, 5.91, 12.64], [-3.95, 5.91, 14.57], [-2.02, 3.92, 14.59], [-4.02, 3.99, 16.57], [-2.0, 5.88, 16.46], [-3.94, 9.86, 6.82], [-1.97, 7.88, 6.82], [-3.94, 7.89, 8.7], [-1.97, 9.86, 8.66], [-3.94, 9.86, 10.66], [-1.97, 7.88, 10.66], [-3.94, 7.9, 12.61], [-1.97, 9.86, 12.64], [-3.95, 9.87, 14.65], [-1.95, 7.89, 14.61], [-3.86, 7.82, 16.56], [-1.96, 9.86, 16.43], [0.0, 1.97, 6.82], [-5.91, 3.94, 6.82], [-7.88, 3.94, 8.7], [-5.91, 5.91, 8.66], [0.0, 1.97, 10.66], [-5.91, 3.94, 10.66], [3.93, 7.87, 12.62], [-5.92, 5.92, 12.64], [-0.02, 1.97, 14.61], [-5.93, 3.95, 14.6], [0.05, 0.13, 16.63], [-5.9, 5.97, 16.5], [0.0, 5.92, 6.82], [-5.91, 7.88, 6.82], [0.0, 3.94, 8.7], [1.97, 5.91, 8.66], [0.0, 5.91, 10.66], [-5.91, 7.88, 10.66], [0.0, 3.95, 12.62], [1.96, 5.93, 12.64], [0.02, 5.92, 14.61], [-5.87, 7.91, 14.6], [-0.03, 3.94, 16.4], [2.07, 5.88, 16.65], [-3.94, 1.97, 6.82], [1.98, 7.88, 6.82], [0.0, 7.89, 8.7], [-1.97, 1.97, 8.66], [-3.94, 1.97, 10.66], [1.97, 7.88, 10.66], [0.01, 7.9, 12.62], [-1.96, 1.95, 12.63], [0.02, 9.83, 14.65], [1.98, 7.89, 14.72], [-0.03, 7.75, 16.66], [-2.04, 2.01, 16.63], [-3.86, 5.11, 29.02], [0.55, 1.73, 29.02], [-1.81, 1.59, 28.25], [-5.84, 3.81, 28.25], [-3.9, 10.11, 28.02], [-0.43, 9.55, 28.02], [-5.94, 4.43, 25.89], [-1.53, 1.03, 25.89], [-5.99, 6.96, 25.49], [-3.98, 10.81, 25.5], [-4.04, 3.5, 24.87], [-2.53, 8.83, 24.88], [3.76, 7.65, 22.82], [-5.62, 6.23, 22.81], [-0.22, 2.23, 22.55], [-4.21, 4.23, 22.52], [-2.2, 10.71, 21.71], [-2.61, 2.37, 21.85], [-5.24, 4.96, 18.73], [-0.78, 1.46, 18.87], [1.42, 8.54, 20.2], [-7.04, 3.79, 19.73], [-3.68, 9.9, 18.25], [-0.22, 9.78, 18.27], [2.05, 7.08, 29.02], [-1.42, 7.65, 29.02], [-3.78, 7.5, 28.25], [0.07, 5.78, 28.25], [-1.93, 4.19, 28.02], [1.54, 3.63, 28.02], [-0.03, 6.4, 25.89], [-3.5, 6.95, 25.89], [-0.07, 8.93, 25.49], [-2.01, 4.9, 25.5], [1.87, 5.47, 24.87], [-0.56, 2.92, 24.88], [-2.15, 5.66, 22.87], [0.24, 8.09, 22.23], [-2.24, 8.21, 22.5], [1.83, 6.12, 22.5], [-0.17, 4.7, 21.91], [-4.57, 8.1, 21.73], [1.07, 6.62, 18.89], [-2.2, 7.09, 18.7], [-4.34, 6.93, 19.74], [-0.86, 5.59, 19.92], [-1.89, 4.13, 18.25], [1.8, 3.83, 18.23]], "relaxed_positions_A": [[-3.94, 5.92, 6.82], [-1.97, 3.94, 6.82], [-3.94, 3.94, 8.7], [-1.97, 5.91, 8.66], [-3.94, 5.91, 10.66], [-1.97, 3.94, 10.66], [-3.95, 3.93, 12.6], [-1.97, 5.92, 12.61], [-3.96, 5.92, 14.59], [-2.02, 3.93, 14.59], [-4.03, 4.0, 16.57], [-2.0, 5.89, 16.48], [-3.94, 9.86, 6.82], [-1.97, 7.88, 6.82], [-3.94, 7.89, 8.7], [-1.97, 9.86, 8.66], [-3.94, 9.86, 10.66], [-1.97, 7.88, 10.66], [-3.94, 7.9, 12.61], [-1.97, 9.86, 12.62], [-3.96, 9.86, 14.65], [-1.96, 7.89, 14.62], [-3.9, 7.83, 16.55], [-1.97, 9.87, 16.46], [0.0, 1.97, 6.82], [-5.91, 3.94, 6.82], [-7.88, 3.94, 8.7], [-5.91, 5.91, 8.66], [0.0, 1.97, 10.66], [-5.91, 3.94, 10.66], [3.93, 7.88, 12.62], [-5.92, 5.91, 12.61], [-0.03, 1.98, 14.61], [-5.93, 3.95, 14.61], [-0.01, 0.12, 16.57], [-5.91, 5.95, 16.52], [0.0, 5.92, 6.82], [-5.91, 7.88, 6.82], [0.0, 3.94, 8.7], [1.97, 5.91, 8.66], [0.0, 5.91, 10.66], [-5.91, 7.88, 10.66], [-0.0, 3.95, 12.62], [1.97, 5.92, 12.62], [0.02, 5.92, 14.6], [-5.88, 7.9, 14.6], [-0.02, 3.94, 16.41], [2.04, 5.89, 16.67], [-3.94, 1.97, 6.82], [1.98, 7.88, 6.82], [0.0, 7.89, 8.7], [-1.97, 1.97, 8.66], [-3.94, 1.97, 10.66], [1.97, 7.88, 10.66], [0.01, 7.9, 12.61], [-1.97, 1.97, 12.61], [0.0, 9.85, 14.64], [1.96, 7.89, 14.68], [-0.01, 7.76, 16.6], [-2.05, 2.03, 16.63], [-3.58, 5.0, 29.05], [0.83, 1.62, 29.05], [-1.53, 1.47, 28.28], [-5.56, 3.69, 28.28], [-3.62, 9.99, 28.05], [-0.15, 9.43, 28.05], [-5.66, 4.32, 25.92], [-1.25, 0.92, 25.92], [-5.71, 6.85, 25.52], [-3.7, 10.7, 25.53], [-3.76, 3.39, 24.9], [-2.25, 8.72, 24.91], [3.88, 7.63, 22.17], [-5.39, 6.11, 22.92], [0.03, 2.19, 22.54], [-4.01, 4.09, 22.53], [-1.85, 10.51, 21.68], [-2.38, 2.28, 21.96], [-5.31, 4.92, 18.77], [-0.81, 1.44, 18.83], [1.47, 8.48, 20.24], [-7.1, 3.83, 19.92], [-3.68, 9.94, 18.28], [-0.21, 9.77, 18.26], [2.33, 6.97, 29.05], [-1.14, 7.53, 29.05], [-3.5, 7.39, 28.28], [0.35, 5.67, 28.28], [-1.65, 4.08, 28.05], [1.82, 3.52, 28.05], [0.25, 6.29, 25.92], [-3.22, 6.83, 25.92], [0.21, 8.82, 25.52], [-1.73, 4.79, 25.53], [2.15, 5.36, 24.9], [-0.28, 2.8, 24.91], [-2.03, 5.64, 22.38], [0.47, 7.97, 22.35], [-2.03, 8.16, 22.5], [2.02, 5.97, 22.5], [0.14, 4.56, 21.85], [-4.37, 8.0, 21.8], [1.0, 6.59, 18.92], [-2.24, 7.07, 18.7], [-4.37, 6.87, 19.76], [-0.98, 5.66, 20.1], [-1.87, 4.16, 18.27], [1.81, 3.82, 18.27]], "largest_force_eV_per_A": 0.034}, "notes_on_the_results": {"warnings": ["The joined cell has rearranged, moving an atom of Se in CuSe₂ by 1.9 Å, and another search could end elsewhere.", "The crystals have begun to react or mix, and the values include that. These atoms have lost at least half of their shortest bonds to their own crystal, and are bonded to the other: 1 Se of CuSe₂ (from Se to Ir) and 1 Se of CuSe₂ (from Cu to Ir)."]}, "run_times": ["structure search with the learned potential PET-MAD and D3 (108 atoms): 246 s on 16 vCPUs (Intel Xeon).", "r²SCAN+rVV10 relaxation of a slab in our DFT code, 5 runs (48 to 108 atoms): 23 to 256 s each on 16 vCPUs (AMD EPYC).", "r²SCAN+rVV10 single point of a slab in our DFT code, 5 runs (48 to 108 atoms): 26 to 543 s each on 16 vCPUs (AMD EPYC, Intel Xeon)."]}